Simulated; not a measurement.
{"formula": "K2Na3Pb", "space_group": "R-3m", "property": "plasma frequency and Fermi velocity", "method": {"name": "r²SCAN", "program": "The DFT code and BoltzTraP2 26.3.1", "known_error": "In our tests on 28 metals, its plasma frequencies missed the measured ones by 13% in the median and were mostly too high, most of all in the magnets Fe and FeSn, at 1.7 and 2.6 times the measured."}, "notes": ["BoltzTraP2 interpolated the bands from 264 irreducible k-points. The sums over the Fermi surface are at 300 K, without spin–orbit coupling. The plasma frequency is Drude's, unscreened. All electrons are taken to have one mean free path λ, which isn't calculated. Correlations that make electrons heavier are left out."], "structure": {"cell": {"a": 7.066, "c": 16.588}, "sites": [["K", "6c", 0, 0, 0.3686], ["Na", "9d", 0.5, 0, 0.5], ["Pb", "3a", 0, 0, 0]], "relaxed_in": "r²SCAN", "starting_structure": "a calculated one from the Alexandria database"}, "values": {"plasma_frequency_eV": 2.97, "rms_fermi_velocity_1e5_m_per_s": 5.95, "resistivity_times_mean_free_path_1e-16_ohm_m2": 34.3, "lowest_plasma_frequency_eV": 2.15, "highest_plasma_frequency_eV": 4.15, "resistivity_times_mean_free_path_along_best_axis_1e-16_ohm_m2": 18.4, "resistivity_times_mean_free_path_along_worst_axis_1e-16_ohm_m2": 60.4}, "ground_state": {"method": "r²SCAN", "program": "dft", "energy_above_hull_meV_per_atom": 33, "magnetic_order": "none"}, "notes_on_the_results": {"notes": ["The plasma frequency is 2.15 eV in the ab plane and 4.15 along c, with a root mean square of 2.97. On their own k-mesh, these sums have 0.38 states per eV and atom at the Fermi level.", "The resistivity times λ is 60.4 × 10⁻¹⁶ Ω m² in the ab plane and 18.4 along c, with a harmonic mean of 34.3.", "The remaining notes are on the crystal's structure and ground state.", "Spin–orbit coupling takes the ground state's density of states at the Fermi level from 0.39 to 0.48 per eV per atom."]}, "run_times": {"this_property": ["r²SCAN single point with band energies, 2 runs (6 atoms, 6×6×6 k-mesh): 12 s (bands at 44 k-points) and 14 s (bands at 111 k-points) on 4 vCPUs (Intel Xeon).", "r²SCAN single point with band energies, 3 runs (6 atoms, 6×6×6 k-mesh): from 8 s (bands at 264 k-points) to 14 s (bands at 320 k-points) on 16 vCPUs (Intel Xeon), summing to 32 s.", "BoltzTraP2, band interpolation and Boltzmann transport, 3 runs (6 atoms, 2 bands): from 3 s (44 irreducible k-points) to 6 s (111 irreducible k-points) on 4 vCPUs (Intel Xeon), summing to 13 s.", "Together these used 11 vCPU-minutes."]}}